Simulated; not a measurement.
{"formula": "CsReF6", "space_group": "R-3", "property": "refractive index and optical absorption", "method": {"name": "r²SCAN by independent particles, moved to HSE06's gap, without excitons, local fields, phonons or spin–orbit coupling", "program": "dft", "known_error": "We have no test on magnets, and in our tests on 54 other crystals with direct gaps over 1.2 eV, it missed the refractive index measured below the gap by 3% on average."}, "notes": ["Spin–orbit coupling, which is left out, may change the gap and this spectrum.", "The onsets share the error of HSE06's gap. In our one test on a magnet of a 4d or 5d metal HSE06's gap was about 2 eV wider than the measured one, and in 44 magnetic insulators of 3d metals it missed by 0.7 eV on average.", "Coordinates of k are in the reciprocal axes of the conventional cell.", "The remaining notes are on the crystal's structure and ground state.", "The magnetic orders were compared without spin–orbit coupling, which is strong on Re, and can change which is lowest.", "r²SCAN can choose the wrong magnetic order, or give one to a crystal that really has none."], "caution": "Some of these results are doubtful; see the notes after them.", "values": {"refractive_index_at_long_wavelengths": 1.57, "electronic_permittivity": 2.47, "refractive_index_at_589_nm": 1.29, "refractive_index_at_589_nm_by_polarisation": {"across c": 1.27, "along c": 1.35}, "birefringence_at_long_wavelengths": 0.048, "birefringence_at_589_nm": 0.369, "abbe_number": null, "onset_of_direct_absorption_at_1_per_μm_eV": 2.01, "onset_above_band_gap_eV": 0.02, "onset_of_direct_absorption_at_10_per_μm_eV": 2.06, "direct_absorption_at_589_nm_per_μm": 9.3, "efficiency_of_an_ideal_solar_cell_0.5_μm_thick_by_direct_absorption_percent": 4.6}, "structure": {"cell": {"a": 7.857, "c": 8.057}, "sites": [["Cs", "3a", 0, 0, 0], ["Re", "3b", 0, 0, 0.5], ["F", "18f", 0.0501, 0.2146, 0.639]], "relaxed_in": "r²SCAN", "starting_structure": "a measured one from the Crystallography Open Database"}, "ground_state": {"method": "r²SCAN", "program": "dft", "energy_above_hull_meV_per_atom": 0, "magnetic_order": "ferromagnetic", "kind_of_order_is_decided_in_this_method": false}, "notes_on_the_results": {"notes": ["Every transition is moved up by 1.50 eV, which makes the least direct gap 2.01 eV, as in HSE06. The band gap in HSE06 is 1.99 eV, and without phonons nothing is absorbed between the two.", "The transition across r²SCAN's least direct gap, at the zone-boundary point k = (0.5, 0.5, 0), is forbidden or nearly so: its Kane energy 2|p|²/m is under 0.01 eV. No transition at that point up to 3.0 eV higher has a mean Kane energy of 1 eV. But absorption is strong just above that gap, so the transition across the least direct gap doesn't describe the edge.", "The polarisations' onsets lie close together: their spread, from where one reaches 1 per μm to where all do, is 0.03 eV.", "Up to 9 eV, the mean ε₂, smoothed, has peaks of 2.6 at 6.8 eV, 4.8 at 7.6 eV, 1.9 at 8.3 eV and 0.53 at 8.9 eV.", "Light of 589 nm lies above the direct gap, so the index there is the real part of a complex one, which we haven't tested and which can change fast with the wavelength. The mean index doesn't rise from 656 nm to 486, where it is 1.66 and 1.55, so it has no Abbe number.", "Sunlight (AM1.5G) offers 14.8 mA/cm² above the band gap of 1.99 eV, of which a film 500 nm thick on a mirror, with no reflection at its front, absorbs 3.0. With only the radiative loss of a perfect absorber with that gap, a film's efficiency would be 4.6%. That is as uncertain as the absorption near the edge.", "The shift exceeds the gap that it corrects, so the strength of the absorption near the edge is uncertain. Where that absorption is strong, the index is uncertain too, even at long wavelengths. In a magnet one shift for all transitions is crude, and those within an ion's own shell, which colour many such crystals, are missing. Its magnetic order, with its orbitals, has less symmetry than the given structure, and so adds to any difference between polarisations. Domains, or warmth, would average that part out. If p, d or f levels of Re form a band edge, spin–orbit coupling mixes them, which can brighten a weak or forbidden transition, though not one that parity forbids.", "The order of its spins splits polarisations that the given structure makes alike, so the spread of the onsets is unsure, and the birefringence may owe something to that order.", "The remaining notes are on the crystal's structure and ground state.", "The magnetic order is undecided, since the lowest states are too close to rank with confidence.", "A distortion to a lower symmetry strains the crystal by up to 2.9% and shifts atoms by up to 0.09 Å, which is averaged out in the structure that is given.", "Without a U, the gap in r²SCAN of a compound with moments on an open d shell can be several times too narrow."]}, "run_times": {"this_property": ["HSE06 single point with band energies (8 atoms, 48 k-points, bands at 6 k-points, spin-polarised): 32 s on 16 vCPUs (AMD EPYC).", "r²SCAN single point with independent-particle optics, 2 runs (8 atoms, 320 k-points, spin-polarised): 30 s (1 k-point for the optics, 17 empty bands) and 5.4 min (35 empty bands) on 16 vCPUs (AMD EPYC).", "Together these used 1.7 vCPU-hours."]}}